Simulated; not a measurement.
{"formula": "Mn4ZnGa3", "space_group": "Pmmm", "property": "magnetocrystalline anisotropy and orbital moments", "method": {"name": "r²SCAN with spin–orbit coupling, in the projected form, by second variation, summed by tetrahedra", "program": "dft", "known_error": "On 20 ferromagnetic metals in our tests, given their measured structures and orders, it had the measured easy direction for 16 and the anisotropy constant within a factor of two for 10, but another order can reverse its sign. r²SCAN has no unique form for spins that can tilt. On 60 random magnets with small cells, in the DFT code but with smearing, older PAW data and coarser k-meshes, the spin–orbit part in its multicollinear form, which we trust less, differed from the projected form's by a median of 21%, and had the other sign for 6. In the projected form, second variation came within 10% of self-consistent runs for 56 of the 58 of those that had both."}, "notes": ["The anisotropy is for 0 K, and includes the dipolar energy. We haven't tested the orbital moments against measurements.", "The remaining notes are on the crystal's structure and ground state.", "r²SCAN can give a metal moments that are too large, or that the real one lacks, and can choose the wrong order.", "r²SCAN's large moments on Mn made several metals' volumes over 5% too large in our tests."], "caution": "The crystal's structure or ground state is in some doubt; see the notes after the results.", "structure": {"cell": {"a": 3.633, "b": 3.945, "c": 7.906}, "sites": [["Mn", "1a", 0, 0, 0], ["Mn", "1c", 0, 0, 0.5], ["Mn", "2r", 0, 0.5, 0.2528], ["Zn", "1f", 0.5, 0.5, 0], ["Ga", "1h", 0.5, 0.5, 0.5], ["Ga", "2s", 0.5, 0, 0.2462]], "relaxed_in": "r²SCAN", "starting_structure": "a calculated one from the Alexandria database"}, "values": {"anisotropy_constant_MJ_per_m3": 0.0017, "anisotropy_energy_meV_per_magnetic_atom": 0.0003, "hard_axis": "a", "direction_is_clear_of_the_k_point_error": false, "orbital_moments_μB": {"spins along c": {"Mn1": 0.007, "Mn2": 0.01, "Mn3": 0.01}, "spins along b": {"Mn1": 0.008, "Mn2": 0.01, "Mn3": 0.009}}}, "ground_state": {"method": "r²SCAN", "program": "dft", "energy_above_hull_meV_per_atom": null, "magnetic_order": "antiferromagnetic"}, "notes_on_the_results": {"notes": ["In the calculated order, spins are parallel out to 2.81 Å, and opposed in all of the Mn1–Mn1 pairs at 3.63 Å and in all of the Mn2–Mn2 pairs at 3.63 Å. An element's sites are numbered as they come in the structure. The real crystal's pattern can be another.", "Spin–orbit coupling is added to the collinear state by second variation. In r²SCAN the spin moments within atomic spheres are Mn1 ±3.59, Mn2 ±3.46, Mn3 ±3.51 μB.", "The easiest direction comes out as c. Spins along b cost 0.0003 meV per magnetic atom more, and along a, the hardest, 0.0800. The barrier between the first two is K = 0.002 MJ/m³, to within about 0.013 from the k-points and how they are summed. K is too near its error, so which direction is easier isn't settled.", "In meV per magnetic atom, the energy along b less that along c is made of +0.0018 from spin–orbit coupling in second variation with smearing, −0.0017 from removing the smearing and +0.0001 from the dipolar fields between the atoms (without a sample's shape). Half the change in each element's spin–orbit energy is Mn +0.0008, Zn +0.0008, Ga +0.0004. That splits what two elements cause together equally between them, and would add up to the first part if second order were exact. The shares leave out what removing the smearing adds, so they are at best a rough guide to which element causes the anisotropy.", "Orbital moments are means over a site's atoms, projected on orthogonalised (Löwdin) atomic orbitals, in second variation, and positive where parallel to the atom's spin.", "The dipolar part is summed over the spin density of the run without spin–orbit coupling. It leaves out each atom's field on itself, taking an atom to be all the points that lie nearest to it. With touching spheres as the atoms, it would be +0.0002 meV per magnetic atom, in place of +0.0001.", "In its projected form, r²SCAN sees the spin density only along the direction that is being tested, so a tilt of the spins away from that direction has no exchange field.", "The finest k-mesh has 2,000 points. The directions' energies are summed on it by tetrahedra, which have no smearing but converge more slowly with the k-mesh. The density, the spin and orbital moments and the elements' shares have a Gaussian smearing of 0.1 eV. The PAW data and the cutoff, of 528 eV, are the defaults of the DFT code.", "The remaining notes are on the crystal's structure and ground state.", "The crystal's relaxation moved far from the starting structure.", "Against the structure on which the magnetic orders were first compared, the lowest one's relaxation strains the crystal by up to 3.4%.", "The energy above the hull isn't given."]}, "run_times": {"this_property": ["r²SCAN single point (16 atoms, 250 k-points, spin-polarised): 2.5 min on 8 vCPUs (Intel Xeon).", "NumPy and SciPy, dipolar sum over the spin density: 12 s on 8 vCPUs (Intel Xeon).", "r²SCAN single point with force-theorem magnetic anisotropy, continued from the converged state (16 atoms, 250 k-points, 2,000-point k-mesh for the non-self-consistent bands, spin-polarised): 18 min on 8 vCPUs (Intel Xeon).", "Together these used 2.8 vCPU-hours."]}}